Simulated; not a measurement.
{"material": "Sc3MgRu2", "space_group": "P4/mmm (123)", "method": "Plane-wave PAW DFT in our DFT code, on a perfect, fully ordered crystal, which may really be disordered, or stable only at another pressure or temperature. The main method, r²SCAN, relaxed it at 0 K within its space group, and searched its primitive cell for a lower electronic or magnetic state. Its Fermi surface is in r²SCAN, PBEsol, LAK (the meta-GGA of Lebeda, Aschebrock and Kümmel), HSE06 and r²SCAN with spin–orbit coupling, all from that structure and any moments, with no further search. Spin–orbit coupling is left out unless it's named. The interpolated bands were cut into sheets at a row of energies, for a thermal mean at 295 K, and Chambers's formula was summed over the electrons' semiclassical orbits on them, without magnetic breakdown. Except in any section on phonons, the scattering isn't calculated. Every state is assumed to have either the same mean free path λ or the same relaxation time, whose size then cancels from the weak-field Hall coefficient. In r²SCAN, PBEsol, LAK and r²SCAN with spin–orbit coupling the sheets are the program's coarser ones, since the run with the usual ones failed. The Hall tensors for assumed scattering in r²SCAN, PBEsol, LAK and r²SCAN with spin–orbit coupling, at 295 K, and any bands' parts of them, come instead from further runs, in which our own code summed the weak-field limit of Chambers's formula over the sheets' triangles, with no orbits. Those sheets were cut at the usual accuracy, though in r²SCAN, PBEsol, LAK and r²SCAN with spin–orbit coupling without the program's optional refinement.", "definitions": "The Hall tensor R is that of E = (R B) × J, and is negative for electrons. Its mean is a third of its trace. The Hall density is 1/|eR|, from that mean, and counts the carriers only for a single round pocket. ρλ is the resistivity times an equal path, and its mean is that of the mean conductivity. The Hall mobility is the size of the mean R over the mean resistivity, so in an anisotropic metal it mixes directions. It's left out where the anisotropy is extreme, or puts it above the mobility for every choice of axes. The ballistic conductance is per area of the named plane. x lies along a, y in the plane of a and b, and z at right angles to both.", "tests": "Our tests, as shares of a Hall tensor's largest component (or of 0.5e-10 m³/C, if that is more), for assumed scattering: in the main method, finer meshes and sheets moved about 4,000 metals' tensors at 0 K by a median 0.3%, about one in 100 by over 10%, and the worst by 56%. Our own sum over the triangles stands in for the orbits where the usual sheets failed, where ρλ differs over tenfold between directions, or where the tensors at 0 and 295 K lie very far apart. In PBEsol, VASP with BoltzTraP2 repeated 131 cells of up to 8 atoms within a median 2.5% for equal paths and 5% for equal times, though a tenth were over about 20% off, and the worst 73%. The finer settings moved the mean transverse magnetoresistance at 100 T nm by a median 0.3% of itself and up to 20%, where it's over 0.001%. HSE06's k-mesh is twice as coarse as the others', and neither it nor the phonons' meshes were tested.", "lab_check": "Our Hall coefficients missed their lab check, which was fixed beforehand for equal paths. In 15 nonmagnetic compounds at room temperature, two of them silicides and none an aluminide, the main method's differed from the measured ones by a median 59%, with one sign wrong, and 5 of 14 elements' signs were wrong too. For equal times the compounds' differed by 57%, with no sign wrong. With the phonons' own scattering they differed by 39%, with no sign wrong, in the 14 that gave a value. Most of the measurements are of films or were read off figures, and three doubtful ones were left out. Other studies of three of our worst misses, which we looked for only afterwards, differ from those used by up to tenfold and lie nearer to ours, so these figures may overstate our errors up to twofold.", "with_the_phonons'_scattering": "Its phonons weren't calculated, so its stability is unchecked too.", "Hall_coefficient_at_295_K_for_assumed_scattering_1e-10_m3_C": {"r²SCAN": {"equal_mean_free_paths": {"field along a": 4.33, "field along c": 0.183, "mean": 2.94}, "equal_relaxation_times": {"field along a": 2.42, "field along c": 0.087, "mean": 1.65}}, "PBEsol": {"equal_mean_free_paths": {"field along a": 3.51, "field along c": 0.546, "mean": 2.52}, "equal_relaxation_times": {"field along a": 2.26, "field along c": 0.273, "mean": 1.6}}, "LAK": {"equal_mean_free_paths": {"field along a": 4.77, "field along c": -0.063, "mean": 3.16}, "equal_relaxation_times": {"field along a": 2.71, "field along c": -0.09, "mean": 1.78}}, "HSE06": {"equal_mean_free_paths": {"field along a": 4.96, "field along c": -0.275, "mean": 3.21}, "equal_relaxation_times": {"field along a": 2.9, "field along c": -0.251, "mean": 1.85}}, "r²SCAN with spin–orbit coupling": {"equal_mean_free_paths": {"field along a": 4.45, "field along c": 0.022, "mean": 2.97}, "equal_relaxation_times": {"field along a": 2.57, "field along c": -0.092, "mean": 1.68}}}, "its_mean_for_equal_paths": {"sign": "All 5 methods with a value have it positive, though they share that assumption.", "range_across_methods_1e-10_m3_C": 0.69, "as_percent_of_their_mean_size": 23.0}, "from_that_mean": {"r²SCAN": {"sign": "as of holes", "Hall_density_1e22_per_cm3": 2.12, "Hall_density_per_atom": 0.4, "Hall_mobility_for_each_nm_of_path_cm2_V_s": 2.4}, "PBEsol": {"sign": "as of holes", "Hall_density_1e22_per_cm3": 2.48, "Hall_density_per_atom": 0.468, "Hall_mobility_for_each_nm_of_path_cm2_V_s": 2.09}, "LAK": {"sign": "as of holes", "Hall_density_1e22_per_cm3": 1.97, "Hall_density_per_atom": 0.373, "Hall_mobility_for_each_nm_of_path_cm2_V_s": 2.49}, "HSE06": {"sign": "as of holes", "Hall_density_1e22_per_cm3": 1.94, "Hall_density_per_atom": 0.367, "Hall_mobility_for_each_nm_of_path_cm2_V_s": 2.58}, "r²SCAN with spin–orbit coupling": {"sign": "as of holes", "Hall_density_1e22_per_cm3": 2.1, "Hall_density_per_atom": 0.397, "Hall_mobility_for_each_nm_of_path_cm2_V_s": 2.4}}, "by_band_in_r²SCAN_for_equal_paths": {"about": "The bands near the Fermi level, upwards in energy, but for those with next to no part. Two that a screw axis sticks together on a face of the zone count as one.", "bands": [{"percent_of_the_conductivity": 3.6, "part_of_the_mean_Hall_coefficient_1e-10_m3_C": 0.41}, {"percent_of_the_conductivity": 22.6, "part_of_the_mean_Hall_coefficient_1e-10_m3_C": 1.68}, {"percent_of_the_conductivity": 73.6, "part_of_the_mean_Hall_coefficient_1e-10_m3_C": 0.916}, {"percent_of_the_conductivity": 0.1, "part_of_the_mean_Hall_coefficient_1e-10_m3_C": -0.067}]}, "magnetoresistance": {"about": "The rise of the resistivity in a field, in % and to no finer than 0.001, for equal paths. It depends only on the field times the path. A mean is over fields and currents along x, y and z. These values have no lab check.", "transverse_mean": {"r²SCAN": {"100 T nm": 1.6, "1000 T nm": 31.0}, "PBEsol": {"100 T nm": 2.1, "1000 T nm": 35.0}, "LAK": {"100 T nm": 1.3, "1000 T nm": 28.0}, "HSE06": {"100 T nm": 1.4, "1000 T nm": 30.0}, "r²SCAN with spin–orbit coupling": {"100 T nm": 1.4, "1000 T nm": 30.0}}, "longitudinal_mean": {"r²SCAN": {"100 T nm": 0.28, "1000 T nm": 5.2}, "PBEsol": {"100 T nm": 0.46, "1000 T nm": 6.5}, "LAK": {"100 T nm": 0.19, "1000 T nm": 4.8}, "HSE06": {"100 T nm": 0.22, "1000 T nm": 5.1}, "r²SCAN with spin–orbit coupling": {"100 T nm": 0.23, "1000 T nm": 4.9}}, "in_r²SCAN_at_100_T_nm": {"field along x": {"current along x": 0.35, "current along y": 1.0, "current along z": 2.3}, "field along y": {"current along x": 1.0, "current along y": 0.35, "current along z": 2.3}, "field along z": {"current along x": 1.5, "current along y": 1.5, "current along z": 0.13}}}, "Fermi_surface": {"r²SCAN": {"rho_lambda_1e-16_ohm_m2": {"along a": 12.8, "along c": 11.3, "mean": 12.3}, "mean_speed_1e5_m_s": 5.52, "ballistic_conductance_1e15_S_m2": {"(001)": 0.564, "(100)": 0.525, "(110)": 0.596, "(101)": 0.574, "(111)": 0.611}}, "PBEsol": {"rho_lambda_1e-16_ohm_m2": {"along a": 12.9, "along c": 10.6, "mean": 12.1}, "mean_speed_1e5_m_s": 5.16, "ballistic_conductance_1e15_S_m2": {"(001)": 0.597, "(100)": 0.527, "(110)": 0.596, "(101)": 0.579, "(111)": 0.612}}, "LAK": {"rho_lambda_1e-16_ohm_m2": {"along a": 12.8, "along c": 12.5, "mean": 12.7}, "mean_speed_1e5_m_s": 5.41, "ballistic_conductance_1e15_S_m2": {"(001)": 0.517, "(100)": 0.522, "(110)": 0.591, "(101)": 0.561, "(111)": 0.602}}, "HSE06": {"rho_lambda_1e-16_ohm_m2": {"along a": 13.0, "along c": 11.5, "mean": 12.4}, "mean_speed_1e5_m_s": 5.89, "ballistic_conductance_1e15_S_m2": {"(001)": 0.556, "(100)": 0.522, "(110)": 0.591, "(101)": 0.566, "(111)": 0.603}}, "r²SCAN with spin–orbit coupling": {"rho_lambda_1e-16_ohm_m2": {"along a": 12.9, "along c": 11.5, "mean": 12.4}, "mean_speed_1e5_m_s": 5.43, "ballistic_conductance_1e15_S_m2": {"(001)": 0.553, "(100)": 0.521, "(110)": 0.591, "(101)": 0.568, "(111)": 0.605}}}, "at_0_K": {"Hall_coefficient_1e-10_m3_C": {"r²SCAN": {"equal_mean_free_paths": {"field along a": 4.65, "field along c": -0.218, "mean": 3.03}, "equal_relaxation_times": {"field along a": 2.4, "field along c": 0.046, "mean": 1.61}}}, "largest_change_of_a_component_with_finer_meshes_and_sheets_in_r²SCAN": {"equal_mean_free_paths": {"1e-10_m3_C": 0.065, "percent_of_the_largest_component": 1.4}, "equal_relaxation_times": {"1e-10_m3_C": 0.007, "percent_of_the_largest_component": 0.3}}}, "copper_calculated_likewise": {"Hall_coefficient_at_295_K_1e-10_m3_C": {"with_the_phonons'_scattering": {"r²SCAN": -0.399, "PBEsol": -0.389, "RPBE": -0.477}, "equal_mean_free_paths": {"r²SCAN": -0.357, "PBEsol": -0.358, "LAK": -0.35, "HSE06": -0.375}, "equal_relaxation_times": {"r²SCAN": -0.452, "PBEsol": -0.453, "LAK": -0.444, "HSE06": -0.472}}, "transverse_magnetoresistance_at_100_T_nm_percent": {"r²SCAN": 0.027, "PBEsol": 0.027, "LAK": 0.027, "HSE06": 0.028}}, "structure_in_r²SCAN": {"conventional_cell": {"lengths_A": [3.2407, 3.2407, 10.7949], "angles_deg": [90.0, 90.0, 90.0]}, "primitive_vectors_A": [[3.2407, 0.0, 0.0], [0.0, 3.2407, 0.0], [0.0, 0.0, 10.7949]], "fractional_sites": [["Sc", 0.0, 0.0, 0.0], ["Sc", 0.0, 0.0, 0.285], ["Sc", 0.0, 0.0, 0.715], ["Mg", 0.5, 0.5, 0.5], ["Ru", 0.5, 0.5, 0.1522], ["Ru", 0.5, 0.5, 0.8478]]}, "run_times": ["r²SCAN relaxation of the crystal, with a search for lower electronic states, in our DFT code (6 atoms): 112 s on 32 vCPUs (Intel Xeon).", "r²SCAN Fermi sheets at 295 K, with their orbits in a magnetic field, in our DFT code, in which at least one calculation stopped for want of memory: 46 s on 16 vCPUs (Intel Xeon).", "r²SCAN Fermi sheets at 295 K, with their orbits in a magnetic field, in our DFT code (6 atoms): 103 s on 16 vCPUs (AMD EPYC 9755).", "r²SCAN Fermi sheets at 0 K, with their orbits in a magnetic field, in our DFT code, 2 runs (6 atoms): 15 to 37 s each on 16 vCPUs (AMD EPYC, Intel Xeon).", "PBEsol Fermi sheets at 295 K, with their orbits in a magnetic field, in our DFT code, in which at least one calculation stopped for want of memory: 29 s on 16 vCPUs (AMD EPYC).", "PBEsol Fermi sheets at 295 K, with their orbits in a magnetic field, in our DFT code (6 atoms): 57 s on 16 vCPUs (AMD EPYC 9755).", "LAK Fermi sheets at 295 K, with their orbits in a magnetic field, in our DFT code, in which at least one calculation stopped for want of memory: 118 s on 16 vCPUs (Intel Xeon).", "LAK Fermi sheets at 295 K, with their orbits in a magnetic field, in our DFT code (6 atoms): 43 s on 16 vCPUs (AMD EPYC 9755).", "HSE06 Fermi sheets at 295 K, with their orbits in a magnetic field, in our DFT code (6 atoms): 159 s on 16 vCPUs (Intel Xeon).", "r²SCAN with spin–orbit coupling Fermi sheets at 295 K, with their orbits in a magnetic field, in our DFT code, in which at least one calculation stopped for want of memory: 155 s on 16 vCPUs (Intel Xeon).", "r²SCAN with spin–orbit coupling Fermi sheets at 295 K, with their orbits in a magnetic field, in our DFT code (6 atoms): 76 s on 16 vCPUs (AMD EPYC 9755).", "r²SCAN Fermi sheets at 295 K, for the sum over their triangles, in our DFT code (6 atoms): 65 s on 16 vCPUs (Intel Xeon).", "PBEsol Fermi sheets at 295 K, for the sum over their triangles, in our DFT code (6 atoms): 39 s on 16 vCPUs (Intel Xeon).", "LAK Fermi sheets at 295 K, for the sum over their triangles, in our DFT code (6 atoms): 19 s on 16 vCPUs (AMD EPYC).", "r²SCAN with spin–orbit coupling Fermi sheets at 295 K, for the sum over their triangles, in our DFT code (6 atoms): 101 s on 16 vCPUs (Intel Xeon)."]}